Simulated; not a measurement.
{"step": "Ti(NH2)CpCl2* → TiCp(NH)Cl2* + H*", "abbreviations": {"Cp": "cyclopentadienyl, C5H5"}, "face": "TiN(100)", "about": "Part of a network of reactions for the thermal atomic layer deposition of TiN on itself. The slab was cut from the crystal at rev-vdW-DF2's lattice (a = 4.230 Å), and is 6.4 Å thick, with its lowest 50% of atoms held and N and Ti outermost. In rev-vdW-DF2 it had the lowest surface energy of 6 endings with the film's own formula, of 6 low-index faces that aren't polar, each in its smallest cell. In rev-vdW-DF2's tests of this slab with Cl, CO and an adatom, a finer k-mesh than the energies' moved an energy of adsorption by up to 0.03 eV (1.4%), a wider cell (where the site was the same) by 0.010 eV (0.5%), and more held layers by 0.12 eV (6.2%), where the percentages are of those energies' mean size. Its low work function can bring the program's warning of density in the vacuum, but 7.5 Å more vacuum moved the energies of NH₃, NH₂ and Br by under 0.001 eV (0.1% of their binding). Vibrations are taken on a rigid slab, so by the reduced mass the stretch of a bond to one of its N, other than H's, can be a quarter or more too low.", "method": "Plane-wave PAW DFT in our DFT code. rev-vdW-DF2 made the structures and vibrations, from starts that learned potentials proposed, and r²SCAN+rVV10, optB88-vdW and RPBE are single points on those structures. optB88-vdW is close kin to rev-vdW-DF2, so their agreement shows little, and RPBE has no dispersion, so it binds large fragments too weakly. A star marks what is adsorbed. Each fragment is alone in its cell on a clean face, where a film that grows is crowded and rough. Energies are electronic, with no zero-point energy unless they say so. The slab is Ti48N48, with its lowest 48 atoms held, in a cell of 1.07 nm² by 25 Å, with a dipole correction. Its k-mesh is 2×2 shifted for structures and 3×3 for energies, which are extrapolated from a Gaussian smearing of 0.2 eV. Each energy had a search for lower electronic states. rev-vdW-DF2's also tested for a magnet, and the other methods have spin only where it found one. Wavenumbers are with the slab held still, so by the reduced mass the stretch of a bond to one of its atoms is too low, by up to about half where that atom is much the lighter. Reactants and products are each at their lowest found, and apart, from runs that aren't among those timed here. Atoms count as bonded within 1.22 times the sum of their covalent radii plus 0.1 Å, and hollows of different stacking aren't told apart.", "search": "The learned potential PET-MAD began 18 scans and 40 guesses with the bonds half made, and refined the lowest, which it also tried at 24 other places. Another learned potential climbed from 32 copies of the lowest tops. DFT tried 4 of the lowest paths, and a lower one may exist. Moves between sites and conformers are taken to be faster than the step. One calculator jumped between all these structures, which is the likely cause of any warning on its trajectory's energy.", "known_errors": ["Against 15 barriers of small molecules on Ru, Rh, Ir and NiAl, derived from measurements (three are those of functionals that match molecular beams, one of them RPBE), the mean absolute error was 0.41 eV (46% of the mean size) in rev-vdW-DF2, 0.50 (55%) in r²SCAN+rVV10, 0.35 (39%) in optB88-vdW and 0.16 (18%) in RPBE. On average rev-vdW-DF2 put the 7 from the gas 0.56 eV (77%) too low, the 5 splittings on the surface 0.29 eV (31%) too low and the 3 recombinations 0.28 eV (22%) too high. In rev-vdW-DF2, 29 differences between them of over 0.2 eV (0.87 on average) were 58% off, and 86% had the right sign. So rev-vdW-DF2 missed our pass mark (0.2 eV and 25%, with differences under 50% off and 85% right in sign). RPBE met it. Trends between faces are barely tested. No measured case had a halogen, a precursor or a large ligand, or was on Mo or a silicide.", "In all 26 whole reactions that were checked against tabulated enthalpies (of metal halides, carbonyls and RuO₄), all four methods put the way from the gaseous precursor to the film too far uphill, by a mean 1.6 to 1.9 eV a molecule (47% to 57% of the mean size). Their spread doesn't show this error, and how it's shared among the steps is unknown.", "A random 162 steps were searched again on PET-MAD alone, about three times as hard and from another seed. In rev-vdW-DF2 its top was over 0.1 eV lower (about 14% of a typical barrier) in 24, and that much higher in 11. Only 10 of the lower ones were converged saddles that lead to the products, and those were at most 0.5 eV lower.", "As a test of the program alone, VASP made r²SCAN+rVV10 single points on the same structures for 1099 steps of smaller fragments without spin. Its barriers differed from our DFT code's by a mean 0.004 eV (0.6% of their mean size), and by at most 0.03."], "outcome": "The top is a saddle that was converged on DFT's forces, with a negative curvature along its mode. DFT relaxations from its two sides gave the structures before and after it. Those could stop at 0.05 eV/Å, so either may be a shelf and no true minimum.", "top_above_the_reactants_eV": {"rev-vdW-DF2": 1.2, "r²SCAN+rVV10": 1.23, "optB88-vdW": 1.25, "RPBE": 1.23, "range": "0.05 eV, 4% of their mean size (0.05 eV without RPBE)"}, "reaction_energy_eV": {"r²SCAN+rVV10": 0.89, "optB88-vdW": 0.87, "RPBE": 0.25, "signs": "agree"}, "rates": {"about": "By transition-state theory, at kT/h over the highest in free energy of the top and the two sides, with no tunnelling, diffusion or count of equivalent paths. Where two fragments meet, a constant is per site, and is to be multiplied by both coverages. The adsorbate's atoms vibrate harmonically on a rigid slab, with imaginary modes and those under 50 cm⁻¹ raised to that, which understates the entropy of what is loosely bound.", "°C": [200, 300, 400], "forward": {"rev-vdW-DF2_zero_point_change_to_the_top_eV": -0.17, "rev-vdW-DF2_prefactor_over_the_top_at_300_°C_per_s": "7.6e+12", "log10_rate_constant_per_s": {"rev-vdW-DF2": [1.9, 3.9, 5.2], "r²SCAN+rVV10": [1.6, 3.6, 5.0], "optB88-vdW": [1.3, 3.4, 4.8], "RPBE": [1.6, 3.6, 5.0], "range": [0.6, 0.5, 0.4], "range_without_RPBE": [0.6, 0.5, 0.4]}}, "backward": {"rev-vdW-DF2_zero_point_change_to_the_top_eV": 0.02, "rev-vdW-DF2_prefactor_over_the_top_at_300_°C_per_s": "3.6e+11", "log10_rate_constant_per_s": {"rev-vdW-DF2": [9.0, 9.5, 9.8], "r²SCAN+rVV10": [7.8, 8.4, 8.9], "optB88-vdW": [7.3, 8.0, 8.5], "RPBE": [1.0, 2.8, 4.1], "range": [8.0, 6.7, 5.7], "range_without_RPBE": [1.7, 1.5, 1.3]}}}, "in_rev-vdW-DF2": {"apart": {"Ti(NH2)CpCl2*": "Ti to 1 N and 4 Ti; Cl to 1 Ti (×2); N to 1 Ti", "TiCp(NH)Cl2*": "Ti to 1 Ti; Cl to 1 Ti (×2); N to 1 Ti", "H*": "H to 1 Ti"}, "along_the_path": {"before": {"eV_against_the_top_on_the_structures_mesh": -1.18, "parting_N14–H15_Å": 1.02, "bonded": "Ti to 1 N and 4 Ti; Cl to 1 Ti (×2); N to 1 Ti"}, "top": {"eV_against_the_top_on_the_structures_mesh": 0.0, "parting_N14–H15_Å": 1.45, "bonded": "Ti to 1 N and 4 Ti; Cl to 1 Ti (×2); N to 1 Ti; H to 1 N and 1 Ti"}, "after": {"eV_against_the_top_on_the_structures_mesh": -0.7, "parting_N14–H15_Å": 2.18, "bonded": "Ti to 1 N and 4 Ti; Cl to 1 Ti (×2); N to 1 Ti; H to 1 N"}}, "at_the_top": {"bonds_to_the_slab_Å": {"Ti1–N(s)": [2.08], "Ti1–Ti(s)": [2.95, 3.12, 3.17, 3.28], "Cl12–Ti(s)": [2.5], "Cl13–Ti(s)": [2.44], "N14–Ti(s)": [2.03], "H15–N(s)": [1.21], "H15–Ti(s)": [2.07]}, "own_bonds_Å": {"Ti1–C2": 2.43, "Ti1–C4": 2.44, "C2–C4": 1.41, "Ti1–C6": 2.4, "C4–C6": 1.42, "Ti1–C8": 2.41, "C6–C8": 1.42, "Ti1–C10": 2.43, "C2–C10": 1.42, "C8–C10": 1.41, "Ti1–Cl12": 2.48, "Ti1–Cl13": 2.81, "Ti1–N14": 1.94}, "bader_charge_e": -0.59, "bader_charges_e": {"Ti1": 1.73, "C2": -0.13, "C4": -0.12, "C6": -0.24, "C8": -0.1, "C10": -0.12, "Cl12": -0.67, "Cl13": -0.69, "N14": -1.28}, "work_function_eV": {"clean": 3.17, "with_it": 3.79}, "d_band_centre_of_the_bonded_atoms_when_clean_eV": 0.79, "largest_move_of_a_slab_atom_Å": 0.21, "wavenumbers_cm-1": "1094i 67 78 81 94 113 140 175 183 187 194 241 246 278 300 339 382 512 554 593 594 614 768 788 801 808 830 835 888 893 1005 1012 1053 1060 1129 1137 1248 1359 1364 1399 1426 1428 3062 3130 3144 3152 3169 3413", "structure_Å": "Ti1 0.00 0.00 2.20; C2 0.78 -0.70 4.40; H3 1.28 0.04 5.02; C4 1.41 -1.55 3.45; H5 2.47 -1.59 3.24; C6 0.40 -2.30 2.79; H7 0.58 -3.14 2.12; C8 -0.85 -1.93 3.36; H9 -1.82 -2.33 3.06; C10 -0.62 -0.95 4.35; H11 -1.38 -0.43 4.93; Cl12 -0.16 2.46 2.50; Cl13 2.65 0.91 2.38; N14 -1.92 0.12 1.93; H15 -2.21 1.27 1.08; H16 -2.66 -0.12 2.58; Ti(s) -0.13 2.27 0.00; Ti(s) 2.36 0.53 -0.01; Ti(s) -1.89 -0.46 -0.02; Ti(s) 0.66 -2.03 -0.08; N(s) 0.21 0.10 0.14; N(s) -2.31 1.83 0.02"}}, "notes": ["Past the top further bonds part, to give TiCp(NH)Cl* + Cl* + H*, so the path doesn't end at the equation's products, and any backward rate follows only from detailed balance."], "run_times": ["a search for a fragment's poses with the learned potential PET-MAD (112 atoms): 765 s on 16 vCPUs (AMD EPYC).", "a search for a step's saddles with the learned potential PET-MAD (112 atoms): 413 s on 16 vCPUs (Intel Xeon).", "rev-vdW-DF2 search for a saddle and its ends in our DFT code, with the learned potential PET-MAD choosing the steps, 2 runs (112 atoms): 920 to 2,053 s each on 16 vCPUs (Intel Xeon).", "rev-vdW-DF2 relaxation of a slab in our DFT code (96 atoms): 72 s on 16 vCPUs (Intel Xeon).", "rev-vdW-DF2 single point on a slab in our DFT code, with a search for lower electronic states, 2 runs (96 atoms): 53 to 339 s each on 16 vCPUs (AMD EPYC, Intel Xeon).", "r²SCAN+rVV10 single point on a slab in our DFT code, with a search for lower electronic states, 2 runs (96 to 112 atoms): 141 to 184 s each on 16 vCPUs (AMD EPYC).", "optB88-vdW single point on a slab in our DFT code, with a search for lower electronic states, 2 runs (96 to 112 atoms): 53 to 165 s each on 16 vCPUs (AMD EPYC, Intel Xeon).", "RPBE single point on a slab in our DFT code, with a search for lower electronic states, 2 runs (96 to 112 atoms): 125 to 174 s each on 16 vCPUs (Intel Xeon).", "searches for saddles and their ends with a learned potential, and not DFT (112 atoms): 17 s on one shared H100.", "rev-vdW-DF2 single point on a slab in our DFT code, with a search for lower electronic states (112 atoms): 558 s on 32 vCPUs (Intel Xeon).", "rev-vdW-DF2 force constants of an adsorbate by finite differences in our DFT code, 3 runs (112 atoms): 567 to 1,438 s each on 16 vCPUs (AMD EPYC)."]}